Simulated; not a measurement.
{"formula": "BaF2", "space_group": "Fm-3m", "property": "the cohesive energy", "method": {"name": "diffusion Monte Carlo on cohesion, starting from the crystal as relaxed in r²SCAN", "program": "QMCPACK 4.4.0; Quantum ESPRESSO 7.5", "as_run": ["QMCPACK calculated the energy by diffusion Monte Carlo, with the nodes of LDA's orbitals, for the structure that r²SCAN relaxed, and moved no atom."], "by_quantity": ["cohesive energy: diffusion Monte Carlo"], "in_general": "Fixed-node diffusion Monte Carlo on LDA's orbitals with ccECP pseudopotentials, extrapolated from two supercells and two time steps, without vibrations or spin–orbit coupling. In our tests this set-up missed twelve simple crystals' measurements without zero-point energy (Goldzak et al., 2022) by 0.05 eV per atom on average and 0.12 at most. r²SCAN's average was 0.06. This set-up missed some compounds of Ti or later groups' metals by up to 0.8. Quantum ESPRESSO gives the crystal's orbitals and size corrections, and QMCPACK its energy. The free atoms are QMCPACK's on PySCF's orbitals, or PySCF's alone for H, Li, Be, Na and Mg. Our own scripts extrapolate the energies.", "caveats": ["The error is that of the walks' statistics and of the extrapolation from two supercells to an endless crystal, with an allowance for the fixed nodes and the pseudopotentials. That allowance, 0.06 eV per atom, mostly cancels between two forms of one formula. But a run scatters by about 0.02, or about its statistical error where that is larger, and such scatter doesn't cancel."]}, "notes": ["QMCPACK calculated the energy by diffusion Monte Carlo, with the nodes of LDA's orbitals, for the structure that r²SCAN relaxed, and moved no atom.", "The error is that of the walks' statistics and of the extrapolation from two supercells to an endless crystal, with an allowance for the fixed nodes and the pseudopotentials. That allowance, 0.06 eV per atom, mostly cancels between two forms of one formula. But a run scatters by about 0.02, or about its statistical error where that is larger, and such scatter doesn't cancel. The statistical error is a chosen aim, which longer walks would lower."], "values": {"cohesive_energy_by_diffusion_Monte_Carlo_in_eV_per_atom": 5.37, "correction_by_diffusion_Monte_Carlo_to_the_cohesive_energy_in_eV_per_atom": -0.08}, "structure": {"cell": {"a": 6.195}, "sites": [["Ba", "4a", 0, 0, 0], ["F", "8c", 0.25, 0.25, 0.25]], "relaxed_in": "r²SCAN", "starting_structure": "a measured one from the Crystallography Open Database"}, "notes_on_the_results": {"notes": ["Cohesive energy by diffusion Monte Carlo: 5.37 ± 0.09 eV per atom, from free atoms with the same pseudopotentials, without zero-point motion.", "r²SCAN itself gives 5.45 eV per atom, so the correction by diffusion Monte Carlo is −0.08 ± 0.09.", "The walks were in supercells of 9 and 36 atoms at a time step of 0.025 Ha⁻¹, and in the smaller at 0.05 too. Their cohesive energies were first corrected in LDA, by −0.096 and +0.003 eV per atom for their k-points, and by −0.684 and −0.171 for their size, after Kwee, Zhang and Krakauer (2008). The extrapolation to an endless crystal then changes the larger's by +0.050, and that to no time step by −0.092. The walks' statistics alone give an error of 0.032."], "on_the_method": {"uncertainty_of_the_calculation": {"cohesive energy": "0.09 eV per atom"}}}, "run_times": {"this_calculation": ["Quantum ESPRESSO, LDA ground states without and with the KZK finite-size correction (3 atoms, 6×6×6 k-mesh, 480 Ry cutoff): 84 s on 16 vCPUs (Intel Xeon)."]}}